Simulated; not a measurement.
{"formula": "Li2MnSiO4", "space_group": "Pc", "property": "lattice thermal conductivity", "of": {"temperature_K": 600}, "method": {"name": "the phonons' Boltzmann equation with three-phonon, four-phonon and isotope scattering but none by spins, and wave-like tunnelling between branches, on forces from r²SCAN+U", "program": "The DFT code, phono3py 4.13 and FourPhonon 1.3, with our own scripts for the force constants", "known_error": "In our test of r²SCAN near 300 K on 44 crystals that are bonded in three dimensions, it lay typically 13% above single crystals' measured values and 50% above polycrystals', and one in ten was off by a factor of 2. None of those was a metal or a magnet, or held hydrogen."}, "notes": ["The crystal is taken as perfectly ordered, and any mixing of its elements on one kind of site, as in a solid solution, would usually lower the conductivity, and greatly if their masses differ widely.", "The conductivity is a mean over directions, for the perfect lattice as it is at 0 K, whether or not that survives to this temperature.", "The force constants were fitted to the forces in 70 randomly displaced supercells, with Born charges found by perturbation theory with PBEsol+U, on the crystal as relaxed in that, with a U of 3.9 eV on Mn.", "The forces are those of the antiferromagnetic state that was calculated, at 0 K. Heat that the spins carry is left out, and so is their scattering of phonons. That scattering would lower the lattice's part, above all where the spins are disordered. In our test at 300 K, MnF₂, MnO and MnTe, and NiO and Fe₂O₃ with a U, came out at 0.7 to 1.4 times their measured conductivities, but Cr₂O₃ at 3.4 times.", "The strongest bonds set the cubic forces' share, which says little of a loosely held atom.", "The carriers' medians are weighted by the heat that each mode carries, and that of the free path needn't be the product of the other two. These medians follow whichever modes still carry the heat, so more scattering can raise them.", "Branches are counted from the lowest at each wavevector.", "The phonons' mesh has 405 wavevectors, and a listed mode's share of the heat is that of all its equivalent wavevectors together. The modes nearest Γ also stand for the longer waves that the mesh misses, so their shares, and those of the lowest frequencies, depend on the mesh.", "Tunnelling between branches is in the conductivity, and is left out of the shares of the heat and of the medians.", "An element's sites are numbered in the order in which the structure lists them.", "The heat capacity and the diffusivity too are the vibrations' alone.", "Wavevectors q are in the reciprocal axes of the conventional cell.", "The remaining notes are on the crystal's structure and ground state.", "In our tests on oxides of divalent Mn or Ni, the gap in r²SCAN with a U was mostly too narrow, by up to 1.8 eV.", "r²SCAN+U can choose the wrong magnetic order, or give one to a crystal that really has none."], "structure": {"cell": {"a": 4.995, "b": 5.44, "c": 8.005, "beta": 128.49}, "sites": [["Li", "2a", 0, 0.1521, 0], ["Li", "2a", 0.2518, 0.317, 0.7523], ["Mn", "2a", 0.7469, 0.3353, 0.2455], ["Si", "2a", 0.4947, 0.1694, 0.5008], ["O", "2a", 0.1732, 0.1722, 0.5067], ["O", "2a", 0.3752, 0.3209, 0.286], ["O", "2a", 0.5986, 0.1134, 0.9939], ["O", "2a", 0.8241, 0.3042, 0.717]], "relaxed_in": "r²SCAN+U (U = 1.7 eV on Mn)", "starting_structure": "a calculated one from the Materials Cloud three-dimensional crystals database, as copied in the data set Massive Atomic Diversity"}, "values": {"conductivity_W_per_m_K": 3.6, "conductivity_by_axis_W_per_m_K": {"a": 4.1, "b": 3.3, "c": 3.7}, "principal_conductivities_W_per_m_K": [3.3, 3.5, 4.1], "isotopically_pure_conductivity_W_per_m_K": 3.6, "conductivity_in_100_nm_grains_W_per_m_K": 2.9, "conductivity_by_axis_within_one_100_nm_grain_W_per_m_K": {"a": 3.3, "b": 2.6, "c": 3.0}, "frequency_below_which_heat_is_carried_in_100_nm_grains_cm-1": {"50%": 76, "90%": 197}, "percent_of_heat_by_the_lowest_three_branches_in_100_nm_grains": 82, "lattice_thermal_diffusivity_mm2_per_s": 1.0, "isochoric_heat_capacity_MJ_per_m3_K": 3.48, "heat_carriers": {"median_free_path_nm": 22, "median_speed_km_per_s": 3.4, "median_lifetime_ps": 5.7, "percent_of_heat_capacity_that_carries_half_the_heat": 0.6}, "frequency_below_which_heat_is_carried_cm-1": {"50%": 70, "90%": 137}, "percent_of_heat_by_frequency_cm-1": {"0 to 50": 29, "50 to 100": 48, "100 to 150": 14, "150 to 200": 1, "200 to 250": 2, "250 to 300": 1, "over 300": 5}, "percent_of_heat_by_branch": {"1": 34, "2": 30, "3": 22, "4": 3, "5": 2, "6": 1, "7 to 48": 9}, "modes_that_carry_the_most_heat": [{"branch": 1, "at": "q = (0, 1/9, 0)", "equivalent_wavevectors": 2, "frequency_cm-1": 23, "speed_km_per_s": 3.3, "lifetime_ps": 48, "percent_of_heat": 2.8}, {"branch": 1, "at": "q = (1/9, 0, −1/5)", "equivalent_wavevectors": 2, "frequency_cm-1": 30, "speed_km_per_s": 3.5, "lifetime_ps": 30, "percent_of_heat": 2.7}, {"branch": 3, "at": "q = (1/9, 0, −1/5)", "equivalent_wavevectors": 2, "frequency_cm-1": 60, "speed_km_per_s": 6.6, "lifetime_ps": 8.2, "percent_of_heat": 2.7}, {"branch": 3, "at": "q = (1/9, 1/9, −1/5)", "equivalent_wavevectors": 4, "frequency_cm-1": 73, "speed_km_per_s": 6.1, "lifetime_ps": 5.8, "percent_of_heat": 2.6}, {"branch": 3, "at": "q = (0, 1/9, 0)", "equivalent_wavevectors": 2, "frequency_cm-1": 47, "speed_km_per_s": 6.8, "lifetime_ps": 9.4, "percent_of_heat": 2.4}, {"branch": 3, "at": "q = (1/9, 1/9, 0)", "equivalent_wavevectors": 4, "frequency_cm-1": 76, "speed_km_per_s": 6.0, "lifetime_ps": 5.0, "percent_of_heat": 2.3}, {"branch": 1, "at": "q = (1/9, 0, 0)", "equivalent_wavevectors": 2, "frequency_cm-1": 34, "speed_km_per_s": 3.6, "lifetime_ps": 21, "percent_of_heat": 2.2}, {"branch": 2, "at": "q = (0, 0, 1/5)", "equivalent_wavevectors": 2, "frequency_cm-1": 42, "speed_km_per_s": 3.9, "lifetime_ps": 18, "percent_of_heat": 2.1}], "heat_capacity_weighted_anharmonic_linewidth_percent_of_frequency": 4.0, "cubic_forces_at_classical_thermal_displacements_percent_of_harmonic": 24, "four_phonon_percent_of_heat_carrying_phonons_scattering": 10, "tunnelling_percent_of_conductivity": 14}, "ground_state": {"method": "r²SCAN+U", "program": "dft", "energy_above_hull_meV_per_atom": 7, "magnetic_order": "antiferromagnetic"}, "notes_on_the_results": {"notes": ["The direction of the lowest principal value lies along b.", "The conductivity would be 10% higher without four-phonon scattering, and unchanged in the relaxation-time approximation.", "Our own correction for the longest sound waves, which phono3py's mesh samples poorly, gives 15% of the conductivity.", "The grains' walls are taken to scatter every phonon. The conductivity in grains includes 0.52 W/(m K) of tunnelling, which was calculated again with the walls' scattering added to the modes' widths. The values by axis within one grain include tunnelling.", "Tunnelling isn't calculated again for the mean values without four-phonon scattering and with one isotope of each element, but is held at 0.52 W/(m K).", "By the fitted force constants, the lowest optical mode at Γ is 125 cm⁻¹, moving the atoms mostly along c, with 71% of its kinetic energy on Mn and 25% on O (10% on O3); and the lowest mode of the waves that double the cell, at q = (0, 1/2, 0), is 71 cm⁻¹, with 44% of its kinetic energy on Mn, 34% on O and 15% on Si. A mode can be low because its atoms are heavy, so these shares needn't show which atom is held most loosely.", "A separate calculation of its harmonic spectrum, by frozen waves, found no imaginary mode at its own wavevectors.", "The remaining notes are on the crystal's structure and ground state.", "The crystal lies 7 meV per atom above another structure of this formula, a measured one (COD 2236685) in space group Pmn2_1."]}, "run_times": {"this_property": ["Drawing of randomly displaced supercells: 5 s on 4 vCPUs (AMD EPYC).", "r²SCAN+U single point, 74 runs (spin-polarised): from 10 s (96 atoms, 2 k-points) to 1.8 min (160 atoms, 9 k-points) on 16 vCPUs, summing to 33 min.", "PBEsol+U single point (32 atoms, 3×3×3 k-mesh, spin-polarised): 22 s on 4 vCPUs (Intel Xeon).", "PBEsol+U single point (32 atoms, 5×5×5 k-mesh, spin-polarised): 22 s on 16 vCPUs (AMD EPYC).", "PBEsol+U relaxation (32 atoms, 3×3×3 k-mesh, spin-polarised, 5 steps): 12 s on 16 vCPUs (AMD EPYC).", "PBEsol+U single point with band energies, 3 runs (32 atoms, 5×5×5 k-mesh, spin-polarised): from 22 s (bands at 11 k-points) to 35 s (bands at 73 k-points) on 16 vCPUs (AMD EPYC), summing to 90 s.", "PBEsol+U DFPT permittivity and Born charges with their ground state (32 atoms, 3×3×3 k-mesh, further k-points of its own for the field's response, spin-polarised): 39 s on 16 vCPUs (AMD EPYC).", "phono3py and FourPhonon, phonon Boltzmann transport with three-phonon scattering and randomly sampled four-phonon processes, after a fit of force constants to given forces (16 atoms, 405 three-phonon q-points): 9.8 min on 16 vCPUs (AMD EPYC).", "Together these used 12 vCPU-hours."]}}